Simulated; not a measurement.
{"formula": "Cu2HgSiTeS3", "space_group": "Cm", "property": "point defect", "of": {"defect": "Pm on Hg's site"}, "method": {"name": "HSE06 supercell at one k-point, with the atoms held where r²SCAN left them after a search in PBEsol, and corrected for its size, with the 4f electrons of Pm held in the core, as many as Pm³⁺ has", "program": "VASP 6.6.1, with our DFT code for the band gap and the permittivities, our DFT code for the step to the valence-band top, and pydefect 0.10.1 for the correction", "known_error": "This sort of defect wasn't checked systematically, but donors' levels deeper than 0.1 eV were 0.3 eV from measured ones on average, and anion vacancies' 0.5 eV; any level at which the 4f shell of Pm gains or loses an electron is missing, and so is any charge that needs one. Any check of this hybrid's levels against measurement, here or in the notes, used r²SCAN's step from the supercell's highest filled level to the valence-band top. None was repeated with the hybrid's own step, which is used here. That step is calculated in our DFT code, and is taken to be the same in VASP."}, "notes": ["Charges from +1 to −1 were calculated, in a supercell of 48 atoms whose images lie 10.3 Å apart. There, at one mean-value k-point, away from Γ, VASP relaxed eleven defect structures with PBEsol, and then, with r²SCAN, the best at each charge that the defect held. A relaxation stops, often at its first step in the second functional, once it is predicted to gain under 4 meV more in the first or 8 meV in the second, and that gain is counted. One that runs out of steps may have up to 50 meV left. The size correction (after Kumagai and Oba) uses a static permittivity of 12 to 21 by axis.", "The 4f electrons of Pm are held in the core, so any band edge, level or trapping that they would bring is left out.", "This Pm has its usual valence at a charge of +1, so at −1 the last electrons may be trapped on the host's atoms beside it. Only the nearest neighbours are listed, so longer bonds may be left out.", "The remaining notes are on the crystal's structure and ground state.", "r²SCAN puts Cu's and Ag's filled d levels too high, so such a compound's gap is typically 0.6 to 1.1 eV too narrow, and can close."], "caution": "Some of these results are doubtful; see the notes after them.", "values": {"host_band_gap_eV": 1.21, "stable_charges": [1, -1], "further_charges_may_be_stable": true, "transition_levels": [{"charges": "+1/-1", "above_valence_band_eV": 1.14, "below_conduction_band_eV": 0.07}]}, "structure": {"cell": {"a": 8.026, "b": 7.975, "c": 6.559, "beta": 125.86}, "sites": [["Cu", "4b", 0, 0.2242, 0], ["Hg", "2a", 0.4974, 0, 0.4831], ["Si", "2a", 0.9566, 0, 0.454], ["Te", "2a", 0.341, 0, 0.7563], ["S", "2a", 0.8876, 0, 0.7272], ["S", "4b", 0.348, 0.2834, 0.2122]], "relaxed_in": "r²SCAN", "starting_structure": "a calculated one from the Open Quantum Materials Database"}, "ground_state": {"method": "r²SCAN", "program": "our DFT code", "energy_above_hull_meV_per_atom": 91, "magnetic_order": "none"}, "notes_on_the_results": {"notes": ["VASP then ran HSE06 on two of the defect's structures and on the perfect cell, with the atoms held. Those are the states that were stable in r²SCAN or might become so, and the hybrid hasn't tested any other charge. The valence-band top is the perfect cell's highest level, moved by HSE06's own step from its k-point to the true top, and the gap of 1.2 eV is HSE06's by our DFT code. These values leave out spin–orbit coupling, which hardly changes the ground state's gap. The step from the perfect cell's highest filled level to the valence-band top is 0.20 eV, by two HSE06 runs in our DFT code on r²SCAN's structures: the perfect supercell at its one k-point, and the crystal's own cell on a k-mesh. Having only one k-point shifts that level, usually downwards through the exact exchange, and counting the step from it cancels that error.", "As the Fermi level rises through the gap, the defect's charge goes from +1 to −1. (+1/−1) lies 1.14 eV above the valence-band top and 0.07 eV below the conduction-band bottom. It takes more than one electron at once, but there the charge 0 lies 0.06 eV higher by a hydrogen-like estimate, so near that a negative U isn't shown.", "Counting from the valence-band top, the study from r²SCAN's energies, in the same gap, has (+1/−1) at 1.09 eV.", "At a charge of +1, it has 3 S at 2.69 to 2.75 Å, 2 Te at 3.14 to 3.32 Å and 2 Cu at 3.19 Å, where Hg had 3 S at 2.55 to 2.68 Å and 1 Te at 2.72 Å, and lies 0.9 Å off the site. At a charge of −1, it has 4 S at 2.72 to 2.92 Å, 2 Cu at 3.07 to 3.15 Å and 2 Te at 3.17 to 3.27 Å, where Hg had 3 S at 2.55 to 2.68 Å and 1 Te at 2.72 Å, and lies 1.1 Å off the site, and one S atom has moved 0.9 Å towards the defect's site.", "The level (+1/−1) lies so near the conduction-band bottom that the charge −1 may not be stable."]}, "run_times": {"this_property": ["Our DFT code, r²SCAN single point (8 atoms, 60 k-points): 6 s on 4 vCPUs (AMD EPYC 9R45).", "Our DFT code, HSE06 single point with band energies (8 atoms, 80 k-points, bands at 2 k-points): 82 s on 16 vCPUs (Intel Xeon).", "Our DFT code, r²SCAN single point with band energies (8 atoms, 5×5×5 k-mesh, bands at 4 k-points): 12 s on 4 vCPUs (Intel Xeon).", "Our DFT code, r²SCAN DFPT Γ-point phonons, permittivity and Born charges with their ground state (8 atoms, 245 k-points, further k-points of its own for the field's response): 90 s on 16 vCPUs (AMD EPYC).", "pydefect, finite-size charge corrections, 12 runs: 2 to 3 s each on 4 vCPUs, summing to 26 s.", "Our DFT code, HSE06 single point of the perfect supercell for the step to the valence-band top (48 atoms, 1 k-point): 25 s on 16 vCPUs (Intel Xeon).", "Our DFT code, HSE06 single point with band edges for the step to the valence-band top (8 atoms, 125 k-points): 32 s on 16 vCPUs (Intel Xeon).", "Its runs, timed or not, include those on the perfect crystal, and the semilocal search for the defect's structures."]}}